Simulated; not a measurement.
{"formula": "Sc2CoP", "space_group": "P2_1/m", "property": "electric field gradients and quadrupole couplings", "method": {"name": "r²SCAN", "program": "dft", "known_error": "In our tests on 74 crystals, 83 quadrupole couplings of various elements lay typically 10% from the measured ones, and within 25% four times in five, though small ones can be far off."}, "notes": ["The gradients are for atoms at rest. Vzz is the tensor's principal value of largest size. A coupling is the size of eQVzz/h, for the isotope's tabulated quadrupole moment Q (Stone, IAEA, INDC(NDS)-0833, 2021). A site's number counts its element's sites in the structure's order.", "The remaining notes are on the crystal's structure and ground state.", "r²SCAN puts the magnetic metals Cr, Fe and Co too low in energy beside many of their compounds, so one that has been made can seem unstable, most of all where that element is among its competing phases."], "caution": "Some of these results are doubtful; see the notes after them.", "structure": {"cell": {"a": 5.241, "b": 3.772, "c": 7.112, "beta": 110.59}, "sites": [["Sc", "2e", 0.2164, 0.25, 0.4464], ["Sc", "2e", 0.2196, 0.25, 0.9094], ["Co", "2e", 0.6247, 0.25, 0.2773], ["P", "2e", 0.6568, 0.25, 0.7908]], "relaxed_in": "r²SCAN", "starting_structure": "a calculated one from the Alexandria database"}, "values": {"sites": {"Sc1": {"Vzz_1e21_V_per_m2": -1.44, "asymmetry": 0.91, "Vzz_axis": "at 83° to its shortest bond (to Co)", "isotope": "45Sc", "quadrupole_coupling_size_MHz": 7.66, "highest_NQR_line_MHz": 1.5}, "Sc2": {"Vzz_1e21_V_per_m2": -1.23, "asymmetry": 0.14, "Vzz_axis": "at 61° to its shortest bond (to Co)", "isotope": "45Sc", "quadrupole_coupling_size_MHz": 6.52, "highest_NQR_line_MHz": 1.39}, "Co": {"Vzz_1e21_V_per_m2": 9.01, "asymmetry": 0.2, "isotope": "59Co", "quadrupole_coupling_size_MHz": 91.6, "highest_NQR_line_MHz": 19.5}, "P": {"Vzz_1e21_V_per_m2": 1.24, "asymmetry": 0.96}}}, "ground_state": {"method": "r²SCAN", "program": "dft", "energy_above_hull_meV_per_atom": 98, "magnetic_order": "none"}, "notes_on_the_results": {"notes": ["At Co and P, a coarser mesh of k-points may change the gradient by up to a quarter, or by 0.04 × 10²¹ V/m² where it is small.", "Where the asymmetry is near 1, Vzz's sign and axis say little.", "The remaining notes are on the crystal's structure and ground state.", "Another structure of this formula, one from Alexandria in space group Amm2, lies 62 meV per atom below the crystal."]}, "run_times": {"this_property": ["r²SCAN single point with electric field gradients, 2 runs (8 atoms): 18 s (1,440 k-points) and 24 s (3,024 k-points) on 16 vCPUs (AMD EPYC)."]}}